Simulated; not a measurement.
{"formula": "La5Sb3Br", "space_group": "P6_3/mcm", "property": "orbital make-up of the electronic states", "method": {"name": "r²SCAN+rVV10, with Löwdin's projections of the states", "program": "our DFT code", "known_error": "In our tests on 61 crystals, our DFT code and VASP agreed within 0.05 eV on a centre and 1 point on a share nine times in ten, but another choice of orbitals often changes a share by 10 to 60% of itself, and typically moves a centre by 0.1 eV, or by 0.3 for an early metal's d and 0.7 for a metal's p."}, "notes": ["Our DFT code projects the states on free atoms' orbitals, made orthogonal by Löwdin's method, and our own script averages over energy, so counts and shares are approximate.", "The values leave out spin–orbit coupling."], "values": {"filled_shells": null, "shares_at_the_fermi_level_percent": null}, "structure": {"cell": {"a": 9.639, "c": 6.756}, "sites": [["La", "4d", "1/3", "2/3", 0], ["La", "6g", 0.2756, 0, 0.25], ["Sb", "6g", 0.6181, 0, 0.25], ["Br", "2b", 0, 0, 0]], "relaxed_in": "r²SCAN+rVV10", "starting_structure": "a calculated one from the Materials Project"}, "ground_state": {"method": "r²SCAN+rVV10", "program": "our DFT code", "energy_above_hull_meV_per_atom": 0, "magnetic_order": "none"}, "notes_on_the_results": {"notes": ["A run for this analysis departs from the ground state's: a moment differs by 0.17 μB. So one of the two isn't converged, or they are in different states. For that reason its figures, which follow, don't count as the crystal's values. Filled states per atom, of the shells that this analysis covers, with their centre, and in brackets their mean energies around the 10% and the 90% mark: La 5d, 2.2 electrons at −1.97 eV (−6.75 to −0.18); La 4f, 0.1 electrons at −1.78 eV (−5.20 to −0.16); Sb 5s, 1.5 electrons at −9.28 eV (−9.58 to −8.78); Sb 5p, 3.6 electrons at −2.55 eV (−3.44 to −1.70); Br 4p, 5.1 electrons at −6.20 eV (−6.95 to −4.64). Energies are from the Fermi level, and states are counted down to −12 eV, or −17 for La 5d, Sb 5s, Sb 5p and Br 4p. A shell may have gaps between its marks, and a little weight in a distant band can pull either one far out. The d shell of La is wide enough to take in part of its neighbours' states, so its count can be too high. The f shell of La is empty in the free atom, so what is counted in it is mixed in from other states, and depends much on the projection.", "A run for this analysis departs from the ground state's: a moment differs by 0.17 μB. So one of the two isn't converged, or they are in different states. For that reason its figures, which follow, don't count as the crystal's values. States at the Fermi level, per eV and per atom of each element: La 5d 0.856, La 4f 0.081, Sb 5s 0.007, Sb 5p 0.090 and Br 4p 0.022. So the states there are 81% La 5d, 8% La 4f, 5% Sb 5p and 5% in other orbitals. The d shell of La is wide enough to take in part of its neighbours' states, so its share can be too high. The f shell of La is empty in the free atom, so its share depends much on the projection. All the states, of both spins, per eV and atom: 0.585 at the Fermi level. Below it they average 0.926 over 0.3 eV and 0.389 over 1.5 eV, and above it 0.537 and 1.072. Within 1.5 eV of the Fermi level, and averaged over about 0.1 eV, that density is highest (3.31) at the upper end of that range. It is lowest (0.005) at −0.90 eV."]}, "run_times": {"this_property": ["Our DFT code, r²SCAN+rVV10 single point with density of states, 3 runs (18 atoms, 640-point k-mesh for the density of states, spin-polarised): from 2.0 min (150 k-points) to 10 min (392 k-points) on 16 vCPUs, summing to 17 min."]}}